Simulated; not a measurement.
{"material": "amorphous Si₀.₉Sc₀.₁O₁.₉₅ on monolayer WS₂", "family": "amorphous insulators on monolayer channels", "design": {"channel": "WS2", "host": "Si", "guest": "Sc", "share": 0.1, "nitrogen": 0}, "what": "one periodic stack of amorphous Si₀.₉Sc₀.₁O₁.₉₅ and monolayer WS₂, with two interfaces", "formula": "Sc4W12H8O88S24Si39", "method": "A stack is periodic, with one perfect trigonal prismatic sheet of 12 formula units between the two faces of a film of the insulator. The film was melted and quenched alone by the learned potential PET-MAD, with every mass set to 25 u, and four hydrogens on each face, which extra anions balance (two H₂O in an oxide). Restraints kept it within 21 Å, the anions apart, and each hydrogen on an anion near its face. That potential, with D3's dispersion, laid the sheet on the film and set the stack's height. Then r²SCAN+rVV10 relaxed its atoms for up to about eight steps at Γ, and r²SCAN at one other k-point lined up the sheet and the film's middle by the potentials at their atoms. The insulator's edges are medians over 6 cells of the glass alone, which PET-MAD quenched and r²SCAN relaxed. They are from PBE0 with 1/ε∞ of exact exchange, in one snapshot of PET-MAD's zero-point and 300 K vibrations. The sheet is cut from the 2H crystal, as r²SCAN+rVV10 relaxes that. Its edges are the free sheet's in HSE06, each moved as spin–orbit coupling moves r²SCAN's. The code is our DFT code, but for the crystal, the spin–orbit shifts and the glass's ε∞, which are VASP's.", "check_against_measurements": {"summary": "This method failed its check, against 20 barriers for holes by photoemission on MoS₂ and WS₂ of one or more layers. A change of insulator was 1.31 eV off (root mean square), where 0.5 was allowed and predicting no change gives 1.28. The values were 1.0 eV off, and the worst, one each of TiO₂ and ZnO, 2.5 eV. Three changes of channel on silica were 0.95 eV off, against 0.57. Six conduction edges by internal photoemission were from 0.4 eV too low to 1.4 eV too high. These figures are from before hydrogen was tethered to the anions in the melt. The channel's gap, which the barrier for electrons subtracts, is unchecked, as are the density, the permittivity and the bonds.", "properties": {}}, "caveats": ["The barriers rest on the dipoles of the film's faces, which the potential and the assumed amount of hydrogen set, and the standard errors leave that out. The potential feels no long-range field, and nothing keeps a film unpolarised. So a stack's barriers are for the film's middle, between faces whose own can differ by 2 eV. An insulator that is grown on a sheet may meet it quite differently, and its screening of the sheet's gap isn't included.", "A stack has a gap if r²SCAN gives it over 0.3 eV at its one k-point. The others are averaged in, and the mean is unsound if they are the majority.", "By our own rule, a cell is partly crystallised if its cations' strongest Bragg peak is over half a perfect crystal's. Glassy ones have 0.15 to 0.4 of it, and some lie between.", "The hybrid's gaps of these glasses can miss those of real films by about 2 eV either way. Silica's is 9.9 eV against a measured 8.9 (Afanas'ev and Stesmans, 2000).", "The quick quench leaves defects in some films, such as molecules of water, or silicon with under four anions."], "against_photoemission": "This very pair wasn't compared. In the check's SiO₂ on monolayer WS₂, the barrier for holes is 0.97 eV above one group's measured value. In the check's SiO₂ on multilayer WS₂, the insulator's conduction edge over the channel's valence edge is 0.59 eV above one group's measured value, and the barrier for holes is 0.85 eV above one group's measured value. This design may miss by another amount.", "this_stack": {"electron_barrier_ev": 2.429, "hole_barrier_ev": 4.605, "r2scan_gap_at_one_k_point_ev": 2.495}, "mean_of_all_stacks": {"electron_barrier_ev": 2.662, "hole_barrier_ev": 4.376, "percent_with_a_gap": 93.75}, "partly_crystallised": false, "strongest_bragg_peak_of_the_cations": 0.223, "closest_pair_across_without_hydrogen": {"atoms": "S–O", "angstrom": 3.02}, "hydrogens_on_no_anion": 0, "oxygens_with_two_or_more_hydrogens": 0, "silicons_with_under_four_anions": 0, "quench_ps": 13.8, "structure_from_learned_potential": {"lattice_angstrom": [[10.97, 0.0, 0.0], [-5.485, 9.5, 0.0], [0.0, 0.0, 27.717]], "sites_fractional": [["W", 0.1705, 0.6877, 0.0503], ["S", 0.8378, 0.354, 0.9944], ["S", 0.8373, 0.356, 0.1069], ["W", 0.3373, 0.0203, 0.0509], ["S", 0.0043, 0.6876, 0.9936], ["S", 0.0027, 0.6883, 0.1056], ["W", 0.171, 0.1885, 0.0514], ["S", 0.8377, 0.8561, 0.9938], ["S", 0.8379, 0.8549, 0.1068], ["W", 0.3383, 0.5218, 0.0514], ["S", 0.0049, 0.1881, 0.995], ["S", 0.004, 0.1879, 0.1076], ["W", 0.5043, 0.8548, 0.0506], ["S", 0.1714, 0.5203, 0.9946], ["S", 0.1705, 0.5219, 0.1071], ["W", 0.5037, 0.3549, 0.0511], ["S", 0.1716, 0.0219, 0.9951], ["S", 0.1702, 0.0203, 0.1071], ["W", 0.6714, 0.689, 0.0502], ["S", 0.3378, 0.3558, 0.9955], ["S", 0.3377, 0.3553, 0.1078], ["W", 0.8378, 0.0216, 0.0508], ["S", 0.5032, 0.6874, 0.9942], ["S", 0.5061, 0.6897, 0.1066], ["W", 0.6708, 0.1879, 0.0508], ["S", 0.3372, 0.8543, 0.9943], ["S", 0.3365, 0.8533, 0.107], ["W", 0.8372, 0.5212, 0.0501], ["S", 0.5031, 0.1879, 0.9947], ["S", 0.5036, 0.1878, 0.1071], ["W", 0.0033, 0.8545, 0.05], ["S", 0.6696, 0.5206, 0.9942], ["S", 0.6715, 0.5224, 0.1067], ["W", 0.0038, 0.3541, 0.051], ["S", 0.6716, 0.0217, 0.9943], ["S", 0.6709, 0.0218, 0.1071], ["O", 0.8146, 0.4481, 0.5086], ["Si", 0.7437, 0.1595, 0.4007], ["Si", 0.1802, 0.256, 0.8568], ["O", 0.6838, 0.6116, 0.7834], ["O", 0.4124, 0.5744, 0.7824], ["O", 0.2164, 0.8663, 0.2581], ["Si", 0.0486, 0.2866, 0.3806], ["O", 0.5867, 0.2287, 0.7144], ["Si", 0.3409, 0.4087, 0.5413], ["O", 0.9324, 0.6572, 0.5774], ["Si", 0.0565, 0.8542, 0.4744], ["Si", 0.1715, 0.2556, 0.6792], ["O", 0.7951, 0.9404, 0.6828], ["O", 0.9852, 0.885, 0.5196], ["O", 0.2017, 0.1122, 0.2801], ["Si", 0.7946, 0.5537, 0.7796], ["O", 0.1213, 0.4414, 0.4048], ["O", 0.7517, 0.4016, 0.5958], ["O", 0.5195, 0.9799, 0.6683], ["O", 0.2173, 0.3794, 0.7162], ["Si", 0.4327, 0.2979, 0.6246], ["O", 0.7852, 0.9701, 0.312], ["Si", 0.4686, 0.0153, 0.3586], ["O", 0.6663, 0.9822, 0.5655], ["Si", 0.999, 0.8446, 0.7968], ["O", 0.5858, 0.755, 0.5107], ["O", 0.3782, 0.5269, 0.5804], ["O", 0.2573, 0.6882, 0.4524], ["O", 0.3955, 0.3052, 0.5657], ["O", 0.3011, 0.2354, 0.6598], ["O", 0.9843, 0.8954, 0.6164], ["O", 0.5271, 0.9234, 0.3314], ["O", 0.0372, 0.7152, 0.6658], ["O", 0.6093, 0.7437, 0.3595], ["Si", 0.85, 0.3431, 0.6188], ["O", 0.0709, 0.6448, 0.2013], ["O", 0.8893, 0.847, 0.2587], ["O", 0.2617, 0.4237, 0.8576], ["O", 0.954, 0.6932, 0.4578], ["O", 0.1057, 0.667, 0.3781], ["Si", 0.8936, 0.0335, 0.828], ["O", 0.1163, 0.2711, 0.331], ["Sc", 0.3595, 0.1228, 0.5228], ["O", 0.4932, 0.1897, 0.6247], ["Si", 0.3117, 0.5322, 0.2558], ["Si", 0.9373, 0.7354, 0.6288], ["O", 0.9824, 0.1249, 0.2516], ["O", 0.7535, 0.9815, 0.8608], ["Sc", 0.2839, 0.5747, 0.7261], ["Si", 0.4553, 0.6034, 0.3547], ["O", 0.2447, 0.1875, 0.8195], ["Si", 0.7097, 0.3385, 0.4691], ["O", 0.6087, 0.1613, 0.3758], ["Si", 0.5268, 0.5417, 0.7602], ["O", 0.2104, 0.0445, 0.5679], ["O", 0.0623, 0.1856, 0.4201], ["O", 0.3771, 0.0487, 0.3219], ["O", 0.9329, 0.3084, 0.5767], ["O", 0.2246, 0.8972, 0.4857], ["Si", 0.6089, 0.6249, 0.5001], ["O", 0.3929, 0.5928, 0.2048], ["O", 0.3426, 0.6524, 0.3695], ["O", 0.3185, 0.6381, 0.6578], ["Si", 0.8464, 0.9691, 0.259], ["O", 0.9479, 0.9205, 0.8363], ["O", 0.1707, 0.9241, 0.7986], ["Si", 0.5732, 0.1437, 0.6654], ["O", 0.9312, 0.6764, 0.8085], ["O", 0.543, 0.2585, 0.4815], ["Si", 0.1336, 0.2161, 0.2782], ["O", 0.8626, 0.0387, 0.7711], ["O", 0.9854, 0.0931, 0.5648], ["O", 0.0599, 0.1086, 0.7026], ["Si", 0.9949, 0.5748, 0.6987], ["O", 0.8875, 0.2474, 0.3707], ["O", 0.1159, 0.5925, 0.734], ["Si", 0.5409, 0.8635, 0.5355], ["O", 0.7618, 0.2303, 0.4535], ["O", 0.014, 0.1896, 0.8444], ["O", 0.1137, 0.2901, 0.6297], ["O", 0.4234, 0.5604, 0.2983], ["O", 0.2195, 0.3618, 0.2477], ["O", 0.5431, 0.4587, 0.6362], ["O", 0.2694, 0.1925, 0.4766], ["O", 0.7203, 0.4442, 0.4241], ["O", 0.4472, 0.48, 0.4936], ["Si", 0.2217, 0.9811, 0.298], ["O", 0.8642, 0.6683, 0.3703], ["Si", 0.336, 0.8566, 0.4587], ["O", 0.3127, 0.0312, 0.8769], ["O", 0.9451, 0.8641, 0.7439], ["O", 0.453, 0.484, 0.3879], ["Si", 0.0444, 0.9842, 0.5676], ["O", 0.6822, 0.5768, 0.5416], ["Si", 0.6183, 0.6192, 0.6552], ["O", 0.4076, 0.7736, 0.5719], ["Si", 0.2034, 0.6094, 0.4001], ["O", 0.5534, 0.6162, 0.707], ["O", 0.7353, 0.194, 0.644], ["O", 0.2986, 0.1886, 0.3893], ["Sc", 0.4483, 0.3388, 0.4279], ["O", 0.0022, 0.641, 0.2929], ["O", 0.7297, 0.9331, 0.2168], ["O", 0.1931, 0.2042, 0.911], ["O", 0.8502, 0.5414, 0.7268], ["Si", 0.1338, 0.6926, 0.2551], ["O", 0.709, 0.9967, 0.4007], ["Si", 0.7939, 0.5236, 0.5556], ["Si", 0.9122, 0.986, 0.7237], ["O", 0.9523, 0.4474, 0.6593], ["Si", 0.2934, 0.0708, 0.8214], ["O", 0.5779, 0.726, 0.6251], ["O", 0.4459, 0.1404, 0.7946], ["O", 0.781, 0.6711, 0.6506], ["O", 0.38, 0.9363, 0.4073], ["O", 0.1011, 0.8849, 0.3373], ["O", 0.073, 0.9581, 0.4308], ["Si", 0.1709, 0.1274, 0.4271], ["O", 0.4797, 0.3752, 0.7532], ["Si", 0.0154, 0.7155, 0.3446], ["O", 0.6985, 0.3853, 0.7951], ["Si", 0.05, 0.2588, 0.5763], ["O", 0.4716, 0.9211, 0.4942], ["O", 0.223, 0.6133, 0.2681], ["Sc", 0.6735, 0.9618, 0.6376], ["O", 0.6979, 0.6544, 0.4503], ["Si", 0.553, 0.2816, 0.7649], ["Si", 0.4064, 0.6634, 0.611], ["Si", 0.6585, 0.9056, 0.3503], ["Si", 0.8106, 0.6182, 0.4249], ["O", 0.1728, 0.3374, 0.5348], ["H", 0.8764, 0.797, 0.229], ["H", 0.1037, 0.5933, 0.1823], ["H", 0.7404, 0.0042, 0.1941], ["H", 0.4714, 0.6876, 0.2049], ["H", 0.1815, 0.1112, 0.9126], ["H", 0.3947, 0.101, 0.8938], ["H", 0.7042, 0.0325, 0.8565], ["H", 0.3184, 0.4808, 0.8299]]}, "structure_after_r2scan": {"lattice_angstrom": [[10.97, 0.0, 0.0], [-5.485, 9.5, 0.0], [0.0, 0.0, 27.717]], "sites_fractional": [["W", 0.2034, 0.7473, 0.0496], ["S", 0.8702, 0.4133, 0.9931], ["S", 0.8701, 0.4138, 0.1064], ["W", 0.3705, 0.0799, 0.05], ["S", 0.0369, 0.7469, 0.9927], ["S", 0.0366, 0.7482, 0.1058], ["W", 0.2042, 0.2478, 0.0501], ["S", 0.87, 0.9138, 0.9929], ["S", 0.871, 0.9137, 0.1064], ["W", 0.371, 0.5802, 0.0504], ["S", 0.0372, 0.247, 0.9933], ["S", 0.0371, 0.2471, 0.1066], ["W", 0.5368, 0.9133, 0.0499], ["S", 0.2042, 0.5799, 0.9935], ["S", 0.2029, 0.5802, 0.1062], ["W", 0.5369, 0.4138, 0.0502], ["S", 0.2043, 0.0808, 0.9936], ["S", 0.2034, 0.0799, 0.1065], ["W", 0.704, 0.7472, 0.0498], ["S", 0.3715, 0.415, 0.9938], ["S", 0.3705, 0.4132, 0.107], ["W", 0.8708, 0.0804, 0.0499], ["S", 0.5367, 0.7465, 0.9934], ["S", 0.538, 0.7476, 0.1066], ["W", 0.7038, 0.247, 0.0499], ["S", 0.3705, 0.9136, 0.9932], ["S", 0.3699, 0.913, 0.1066], ["W", 0.8704, 0.5804, 0.0496], ["S", 0.5366, 0.247, 0.9933], ["S", 0.537, 0.2467, 0.1066], ["W", 0.0368, 0.9137, 0.0494], ["S", 0.7032, 0.58, 0.9933], ["S", 0.7044, 0.5808, 0.1066], ["W", 0.0364, 0.413, 0.0498], ["S", 0.7037, 0.0801, 0.9933], ["S", 0.7039, 0.0802, 0.1065], ["O", 0.8075, 0.4299, 0.509], ["Si", 0.736, 0.1416, 0.4012], ["Si", 0.1532, 0.2527, 0.8477], ["O", 0.6815, 0.5969, 0.7876], ["O", 0.4171, 0.5722, 0.7798], ["O", 0.2063, 0.8483, 0.2586], ["Si", 0.0409, 0.2698, 0.381], ["O", 0.5729, 0.2083, 0.7151], ["Si", 0.3319, 0.3914, 0.5421], ["O", 0.9331, 0.6413, 0.5753], ["Si", 0.0489, 0.8382, 0.475], ["Si", 0.1645, 0.2367, 0.6796], ["O", 0.7819, 0.9169, 0.6843], ["O", 0.9791, 0.8722, 0.5199], ["O", 0.1955, 0.0967, 0.281], ["Si", 0.7888, 0.5356, 0.7804], ["O", 0.1104, 0.4239, 0.4058], ["O", 0.7464, 0.3871, 0.5966], ["O", 0.5084, 0.9612, 0.6679], ["O", 0.2111, 0.3576, 0.7179], ["Si", 0.4238, 0.2799, 0.6257], ["O", 0.7802, 0.9512, 0.3145], ["Si", 0.4608, 0.9966, 0.3594], ["O", 0.6578, 0.9648, 0.5665], ["Si", 0.9897, 0.8243, 0.797], ["O", 0.5753, 0.735, 0.5123], ["O", 0.3677, 0.5105, 0.5806], ["O", 0.2486, 0.6698, 0.4536], ["O", 0.3871, 0.2889, 0.5667], ["O", 0.2924, 0.2123, 0.661], ["O", 0.9807, 0.8774, 0.6167], ["O", 0.5209, 0.9059, 0.3324], ["O", 0.0317, 0.6951, 0.6653], ["O", 0.5995, 0.7249, 0.3616], ["Si", 0.8413, 0.3249, 0.62], ["O", 0.0513, 0.6244, 0.2025], ["O", 0.8764, 0.8302, 0.2574], ["O", 0.1845, 0.4029, 0.8274], ["O", 0.945, 0.6767, 0.4591], ["O", 0.097, 0.6521, 0.3798], ["Si", 0.8724, 0.0017, 0.8296], ["O", 0.1122, 0.2578, 0.3318], ["Sc", 0.3542, 0.1076, 0.5236], ["O", 0.4871, 0.174, 0.6244], ["Si", 0.3054, 0.5175, 0.2552], ["Si", 0.9357, 0.7172, 0.6272], ["O", 0.975, 0.1097, 0.2538], ["O", 0.7227, 0.9411, 0.8569], ["Sc", 0.2683, 0.55, 0.7304], ["Si", 0.4446, 0.5864, 0.3552], ["O", 0.2113, 0.1709, 0.8133], ["Si", 0.7029, 0.3216, 0.4693], ["O", 0.6006, 0.1432, 0.3766], ["Si", 0.5318, 0.5368, 0.76], ["O", 0.2049, 0.0287, 0.5682], ["O", 0.0552, 0.1689, 0.4205], ["O", 0.3679, 0.0283, 0.3228], ["O", 0.9255, 0.2903, 0.5785], ["O", 0.2162, 0.8797, 0.4863], ["Si", 0.6003, 0.6062, 0.5011], ["O", 0.3892, 0.5774, 0.2049], ["O", 0.3317, 0.635, 0.3699], ["O", 0.3151, 0.6157, 0.6615], ["Si", 0.8375, 0.9548, 0.2603], ["O", 0.9261, 0.8881, 0.8362], ["O", 0.161, 0.9119, 0.8006], ["Si", 0.5625, 0.1252, 0.6661], ["O", 0.9296, 0.6566, 0.8075], ["O", 0.5361, 0.2421, 0.4815], ["Si", 0.128, 0.2014, 0.2789], ["O", 0.8611, 0.0222, 0.772], ["O", 0.9789, 0.0768, 0.5675], ["O", 0.0447, 0.088, 0.699], ["Si", 0.9841, 0.556, 0.6995], ["O", 0.8791, 0.2283, 0.3707], ["O", 0.1027, 0.5735, 0.7358], ["Si", 0.5313, 0.8441, 0.5374], ["O", 0.7558, 0.2142, 0.4537], ["O", 0.9835, 0.1519, 0.8529], ["O", 0.1173, 0.2812, 0.6295], ["O", 0.4154, 0.5465, 0.2987], ["O", 0.2139, 0.3464, 0.2482], ["O", 0.53, 0.441, 0.6381], ["O", 0.2621, 0.1749, 0.4769], ["O", 0.7148, 0.428, 0.4245], ["O", 0.4395, 0.4612, 0.4946], ["Si", 0.2133, 0.9637, 0.2983], ["O", 0.8564, 0.6525, 0.3712], ["Si", 0.3275, 0.8383, 0.4598], ["O", 0.2956, 0.0462, 0.8784], ["O", 0.9395, 0.8453, 0.7434], ["O", 0.4404, 0.4658, 0.3885], ["Si", 0.039, 0.9688, 0.5685], ["O", 0.6766, 0.56, 0.5423], ["Si", 0.6172, 0.6039, 0.6546], ["O", 0.4004, 0.757, 0.5752], ["Si", 0.1935, 0.592, 0.4011], ["O", 0.5745, 0.6154, 0.708], ["O", 0.7253, 0.1763, 0.6451], ["O", 0.2911, 0.1704, 0.3897], ["Sc", 0.4403, 0.3216, 0.4277], ["O", 0.9945, 0.622, 0.2942], ["O", 0.7181, 0.9263, 0.2202], ["O", 0.2271, 0.2758, 0.9006], ["O", 0.8383, 0.5255, 0.7259], ["Si", 0.1227, 0.6742, 0.2549], ["O", 0.7008, 0.9788, 0.4022], ["Si", 0.7899, 0.5081, 0.5558], ["Si", 0.9034, 0.9658, 0.7241], ["O", 0.9435, 0.4272, 0.6608], ["Si", 0.2744, 0.0666, 0.8211], ["O", 0.5715, 0.7073, 0.6249], ["O", 0.4282, 0.1342, 0.7953], ["O", 0.7758, 0.647, 0.6452], ["O", 0.3732, 0.9185, 0.4085], ["O", 0.0919, 0.8681, 0.3375], ["O", 0.0653, 0.9408, 0.431], ["Si", 0.1632, 0.11, 0.4276], ["O", 0.4791, 0.3694, 0.7517], ["Si", 0.0073, 0.6989, 0.3452], ["O", 0.6907, 0.3669, 0.7947], ["Si", 0.0445, 0.2432, 0.5775], ["O", 0.4614, 0.9008, 0.4961], ["O", 0.2152, 0.5975, 0.2668], ["Sc", 0.6631, 0.9416, 0.6388], ["O", 0.6884, 0.6358, 0.4511], ["Si", 0.5431, 0.2685, 0.7649], ["Si", 0.3986, 0.644, 0.6134], ["Si", 0.6516, 0.8873, 0.3519], ["Si", 0.8028, 0.6021, 0.4257], ["O", 0.164, 0.319, 0.5346], ["H", 0.8692, 0.7868, 0.2266], ["H", 0.0979, 0.597, 0.179], ["H", 0.7268, 0.0016, 0.2], ["H", 0.4652, 0.6734, 0.2039], ["H", 0.2199, 0.1916, 0.9144], ["H", 0.3862, 0.1084, 0.8923], ["H", 0.7045, 0.0086, 0.8724], ["H", 0.2803, 0.4667, 0.8154]]}, "definitions": "The barrier for holes is the channel's valence edge less the insulator's, and that for electrons is the insulator's conduction edge less the channel's. By our own rule, the glass's valence edge passes over one filled level for every 20 anions, which in oxides usually puts it 0.2 to 0.7 eV under the highest, and with nitrogen can put it further. Its conduction edge passes over up to as many empty levels that are spread over fewer than ten atoms.", "run_times": ["r²SCAN and HSE06 on the channel in our DFT code, 2 runs (3 to 12 atoms): 22 to 28 s each on 16 vCPUs (AMD EPYC, Intel Xeon).", "melt, quench and vibrations of the glass with PET-MAD, 6 runs (115 atoms): 929 to 3,135 s each on 4 vCPUs (AMD EPYC, Intel Xeon).", "r²SCAN relaxation of the glass in our DFT code, 6 runs (115 atoms): 183 to 496 s each on 16 vCPUs (AMD EPYC, Intel Xeon).", "levels of the glass in our DFT code, once with HSE06 and twice with dielectric-dependent PBE0, 6 runs (115 atoms): 244 to 432 s each on 16 vCPUs (AMD EPYC, Intel Xeon).", "melt and quench of the film with PET-MAD, 16 runs (139 atoms): 1,006 to 2,471 s each on 4 vCPUs (AMD EPYC, Intel Xeon).", "relaxation of the sheet on the film with PET-MAD and D3, 16 runs (175 atoms): 314 to 818 s each on 4 vCPUs (AMD EPYC, Intel Xeon).", "r²SCAN+rVV10 relaxation of the stack in our DFT code, 16 runs (175 atoms): 59 to 220 s each on 16 vCPUs (AMD EPYC, Intel Xeon)."]}